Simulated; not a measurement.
{"series": "SiBr3CH3* → SiBr2CH3* + Br*, on the clean faces of conductors", "what_changes": "the face", "about": "These values are gathered from the members' own records, and the series may have further members that aren't given here. A pair of members is compared in the methods that have both. The methods disagree on it if two put it in opposite orders, each by more than any stated margin, and it's otherwise too close to tell if one is within that margin. Signs are counted likewise. A percentage is null where the mean size is within the margin. Agreement between methods doesn't show that they're right.", "quantities": [{"quantity": "the reaction's energy, in eV", "methods_and_checks": ["Plane-wave PAW DFT. rev-vdW-DF2 made the structures and vibrations, from starts that learned potentials proposed, and r²SCAN+rVV10, optB88-vdW and RPBE are single points on those structures. optB88-vdW is close kin to rev-vdW-DF2, so their agreement shows little, and RPBE has no dispersion, so it binds large fragments too weakly. A star marks what is adsorbed. Each fragment is alone in its cell on a clean face, where a film that grows is crowded and rough. Energies are electronic, with no zero-point energy unless they say so. Against 9 binding energies of H, O and small molecules on Ru, Rh and Ir, derived from measurements, the mean absolute error was 0.33 eV (29% of the mean size) in rev-vdW-DF2, 0.49 (43%) in r²SCAN+rVV10, 0.33 (29%) in optB88-vdW and 0.29 (25%) in RPBE. In rev-vdW-DF2, all of them were too strong. RPBE's error is mostly that of NH₃ and two alkanes, which it binds too weakly or not at all. In rev-vdW-DF2, 7 differences between them of over 0.2 eV (0.61 on average) were 25% off, and 100% had the right sign. So rev-vdW-DF2 missed our pass mark (0.2 eV and 25%, with differences under 50% off and 85% right in sign). Trends between faces are barely tested. No measured case had a halogen, a precursor or a large ligand, or was on Mo or a compound."], "members": [{"member": "C49-TiSi₂(021)", "note": "SiBr3CH3* is taken as it lands from the gas, with no full bond from its Si to the slab. A form with one may be much lower, and may be the one in which it lands on another face.", "rev-vdW-DF2": -1.26, "r²SCAN+rVV10": -1.37, "optB88-vdW": -1.18, "RPBE": -0.64}, {"member": "C54-TiSi₂(111)", "note": "SiBr3CH3* is taken as it lands from the gas, with no full bond from its Si to the slab. A form with one may be much lower, and may be the one in which it lands on another face.", "rev-vdW-DF2": -0.76, "r²SCAN+rVV10": -0.64, "optB88-vdW": -0.65, "RPBE": -0.29}, {"member": "C54-TiSi₂(131)", "note": "SiBr3CH3* is taken as it lands from the gas, with no full bond from its Si to the slab. A form with one may be much lower, and may be the one in which it lands on another face.", "rev-vdW-DF2": -2.37, "r²SCAN+rVV10": -2.31, "optB88-vdW": -2.33, "RPBE": -2.02}, {"member": "HfSi(210)", "note": "SiBr3CH3* is taken as it lands from the gas, with no full bond from its Si to the slab. A form with one may be much lower, and may be the one in which it lands on another face.", "rev-vdW-DF2": -2.07, "r²SCAN+rVV10": -2.04, "optB88-vdW": -2.09, "RPBE": -1.7}, {"member": "Mo(110)", "note": "SiBr3CH3* is taken as it lands from the gas, with no full bond from its Si to the slab. A form with one may be much lower, and may be the one in which it lands on another face.", "rev-vdW-DF2": -1.38, "r²SCAN+rVV10": -1.38, "optB88-vdW": -1.38, "RPBE": -1.09}, {"member": "Mo₃Si(110)", "note": "SiBr3CH3* is taken as it lands from the gas, with no full bond from its Si to the slab. A form with one may be much lower, and may be the one in which it lands on another face. ", "rev-vdW-DF2": -1.31, "r²SCAN+rVV10": -1.17, "optB88-vdW": -1.26, "RPBE": -0.98}, {"member": "Mo₅Si₃(110)", "note": "SiBr3CH3* is taken as it lands from the gas, with no full bond from its Si to the slab. A form with one may be much lower, and may be the one in which it lands on another face. ", "rev-vdW-DF2": -1.65, "r²SCAN+rVV10": -1.62, "optB88-vdW": -1.56, "RPBE": -0.93}, {"member": "NbSi₂(10-12)", "note": "SiBr3CH3* is taken as it lands from the gas, with no full bond from its Si to the slab. A form with one may be much lower, and may be the one in which it lands on another face.", "rev-vdW-DF2": -1.27, "r²SCAN+rVV10": -1.22, "optB88-vdW": -1.15, "RPBE": -0.79}, {"member": "TaSi₂(10-12)", "note": "SiBr3CH3* is taken as it lands from the gas, with no full bond from its Si to the slab. A form with one may be much lower, and may be the one in which it lands on another face.", "rev-vdW-DF2": -1.11, "r²SCAN+rVV10": -1.1, "optB88-vdW": -0.95, "RPBE": -0.55}, {"member": "TiSi(210)", "note": "SiBr3CH3* is taken as it lands from the gas, with no full bond from its Si to the slab. A form with one may be much lower, and may be the one in which it lands on another face.", "rev-vdW-DF2": -1.66, "r²SCAN+rVV10": -1.56, "optB88-vdW": -1.64, "RPBE": -1.27}, {"member": "W(110)", "note": "SiBr3CH3* is taken as it lands from the gas, with no full bond from its Si to the slab. A form with one may be much lower, and may be the one in which it lands on another face.", "rev-vdW-DF2": -2.65, "r²SCAN+rVV10": -2.88, "optB88-vdW": -2.57, "RPBE": -2.49}, {"member": "ZrSi₂(021)", "note": "SiBr3CH3* is taken as it lands from the gas, with no full bond from its Si to the slab. A form with one may be much lower, and may be the one in which it lands on another face.", "rev-vdW-DF2": -1.71, "r²SCAN+rVV10": -1.86, "optB88-vdW": -1.64, "RPBE": -1.25}, {"member": "hexagonal MoSi₂(10-11)", "note": "SiBr3CH3* is taken as it lands from the gas, with no full bond from its Si to the slab. A form with one may be much lower, and may be the one in which it lands on another face. Br* moves an atom of the slab by 0.8 Å, so it doesn't simply lie on the face as that was cut.", "rev-vdW-DF2": -0.88, "r²SCAN+rVV10": -1.03, "optB88-vdW": -0.82, "RPBE": -0.48}, {"member": "tetragonal MoSi₂(110)", "rev-vdW-DF2": -0.47, "r²SCAN+rVV10": -0.45, "optB88-vdW": -0.43, "RPBE": -0.49}, {"member": "tetragonal MoSi₂(112)", "note": "SiBr3CH3* is taken as it lands from the gas, with no full bond from its Si to the slab. A form with one may be much lower, and may be the one in which it lands on another face.", "rev-vdW-DF2": -1.41, "r²SCAN+rVV10": -1.52, "optB88-vdW": -1.43, "RPBE": -1.3}, {"member": "tetragonal WSi₂(112)", "note": "SiBr3CH3* is taken as it lands from the gas, with no full bond from its Si to the slab. A form with one may be much lower, and may be the one in which it lands on another face.", "rev-vdW-DF2": -1.51, "r²SCAN+rVV10": -1.64, "optB88-vdW": -1.5, "RPBE": -1.41}], "agreement": {"margin": 0.05, "all methods but RPBE": {"on_each_member's_sign": {"agree": 16, "disagree": 0}, "on_each_pair's_order": {"agree": 110, "disagree": 3, "too_close_to_tell": 7}}, "all methods": {"on_each_member's_sign": {"agree": 16, "disagree": 0}, "on_each_pair's_order": {"agree": 103, "disagree": 9, "too_close_to_tell": 8}}, "r²SCAN+rVV10 against rev-vdW-DF2": {"on_each_member's_sign": {"agree": 16, "disagree": 0}, "on_each_pair's_order": {"agree": 110, "disagree": 1, "too_close_to_tell": 9}, "mean_difference": -0.02, "mean_absolute_difference_as_percent_of_the_mean_size": 6.1, "mean_absolute_difference_in_changes_between_members_as_percent_of_their_mean_size": 19.9}, "optB88-vdW against rev-vdW-DF2": {"on_each_member's_sign": {"agree": 16, "disagree": 0}, "on_each_pair's_order": {"agree": 114, "disagree": 0, "too_close_to_tell": 6}, "mean_difference": 0.0556, "mean_absolute_difference_as_percent_of_the_mean_size": 4.1, "mean_absolute_difference_in_changes_between_members_as_percent_of_their_mean_size": 9.3}, "RPBE against rev-vdW-DF2": {"on_each_member's_sign": {"agree": 16, "disagree": 0}, "on_each_pair's_order": {"agree": 104, "disagree": 6, "too_close_to_tell": 10}, "mean_difference": 0.362, "mean_absolute_difference_as_percent_of_the_mean_size": 24.8, "mean_absolute_difference_in_changes_between_members_as_percent_of_their_mean_size": 35.9}}}, {"quantity": "the barrier, as the rise from the reactants to the highest of them, the top and the products, in eV", "methods_and_checks": ["Plane-wave PAW DFT. rev-vdW-DF2 made the structures and vibrations, from starts that learned potentials proposed, and r²SCAN+rVV10, optB88-vdW and RPBE are single points on those structures. optB88-vdW is close kin to rev-vdW-DF2, so their agreement shows little, and RPBE has no dispersion, so it binds large fragments too weakly. A star marks what is adsorbed. Each fragment is alone in its cell on a clean face, where a film that grows is crowded and rough. Energies are electronic, with no zero-point energy unless they say so. Against 15 barriers of small molecules on Ru, Rh, Ir and NiAl, derived from measurements (three are those of functionals that match molecular beams, one of them RPBE), the mean absolute error was 0.41 eV (46% of the mean size) in rev-vdW-DF2, 0.50 (55%) in r²SCAN+rVV10, 0.35 (39%) in optB88-vdW and 0.16 (18%) in RPBE. On average rev-vdW-DF2 put the 7 from the gas 0.56 eV (77%) too low, the 5 splittings on the surface 0.29 eV (31%) too low and the 3 recombinations 0.28 eV (22%) too high. In rev-vdW-DF2, 29 differences between them of over 0.2 eV (0.87 on average) were 58% off, and 86% had the right sign. So rev-vdW-DF2 missed our pass mark (0.2 eV and 25%, with differences under 50% off and 85% right in sign). RPBE met it. Trends between faces are barely tested. No measured case had a halogen, a precursor or a large ligand, or was on Mo or a silicide."], "members": [{"member": "C49-TiSi₂(021)", "note": "SiBr3CH3* is taken as it lands from the gas, with no full bond from its Si to the slab. A form with one may be much lower, and may be the one in which it lands on another face.", "rev-vdW-DF2": 0.45, "r²SCAN+rVV10": 0.6, "optB88-vdW": 0.52, "RPBE": 0.85}, {"member": "C54-TiSi₂(111)", "note": "SiBr3CH3* is taken as it lands from the gas, with no full bond from its Si to the slab. A form with one may be much lower, and may be the one in which it lands on another face.", "rev-vdW-DF2": 0.49, "r²SCAN+rVV10": 0.6, "optB88-vdW": 0.54, "RPBE": 0.77}, {"member": "C54-TiSi₂(131)", "note": "SiBr3CH3* is taken as it lands from the gas, with no full bond from its Si to the slab. A form with one may be much lower, and may be the one in which it lands on another face.", "rev-vdW-DF2": 0.11, "r²SCAN+rVV10": 0.15, "optB88-vdW": 0.07, "RPBE": 0.13}, {"member": "HfSi(210)", "note": "The saddle's mode hardly changes the reacting Si–Br distance, so it's mainly another motion, such as a turn, a slide or an approach to the slab. SiBr3CH3* is taken as it lands from the gas, with no full bond from its Si to the slab. A form with one may be much lower, and may be the one in which it lands on another face.", "rev-vdW-DF2": 0.2, "r²SCAN+rVV10": 0.2, "optB88-vdW": 0.19, "RPBE": 0.2}, {"member": "Mo(110)", "note": "Further bonds part past its top. SiBr3CH3* is taken as it lands from the gas, with no full bond from its Si to the slab. A form with one may be much lower, and may be the one in which it lands on another face.", "rev-vdW-DF2": 0.01, "r²SCAN+rVV10": 0.06, "optB88-vdW": 0.02, "RPBE": 0.05}, {"member": "Mo₃Si(110)", "note": "The reactants are still whole on both sides of this saddle, so it only changes how they're bound. SiBr3CH3* is taken as it lands from the gas, with no full bond from its Si to the slab. A form with one may be much lower, and may be the one in which it lands on another face. ", "rev-vdW-DF2": 0.18, "r²SCAN+rVV10": 0.27, "optB88-vdW": 0.2, "RPBE": 0.38}, {"member": "Mo₅Si₃(110)", "note": "The reactants are still whole on both sides of this saddle, so it only changes how they're bound. SiBr3CH3* is taken as it lands from the gas, with no full bond from its Si to the slab. A form with one may be much lower, and may be the one in which it lands on another face. ", "rev-vdW-DF2": 0.36, "r²SCAN+rVV10": 0.5, "optB88-vdW": 0.41, "RPBE": 0.83}, {"member": "NbSi₂(10-12)", "note": "SiBr3CH3* is taken as it lands from the gas, with no full bond from its Si to the slab. A form with one may be much lower, and may be the one in which it lands on another face. The top moves an atom of the slab by 0.77 Å, so it doesn't simply lie on the face as that was cut.", "rev-vdW-DF2": 0.38, "r²SCAN+rVV10": 0.33, "optB88-vdW": 0.39, "RPBE": 0.56}, {"member": "TaSi₂(10-12)", "note": "SiBr3CH3* is taken as it lands from the gas, with no full bond from its Si to the slab. A form with one may be much lower, and may be the one in which it lands on another face.", "rev-vdW-DF2": 0.42, "r²SCAN+rVV10": 0.51, "optB88-vdW": 0.48, "RPBE": 0.66}, {"member": "TiSi(210)", "note": "SiBr3CH3* is taken as it lands from the gas, with no full bond from its Si to the slab. A form with one may be much lower, and may be the one in which it lands on another face.", "rev-vdW-DF2": 0.18, "r²SCAN+rVV10": 0.22, "optB88-vdW": 0.19, "RPBE": 0.23}, {"member": "W(110)", "note": "SiBr3CH3* is taken as it lands from the gas, with no full bond from its Si to the slab. A form with one may be much lower, and may be the one in which it lands on another face.", "rev-vdW-DF2": 0.06, "r²SCAN+rVV10": 0.16, "optB88-vdW": 0.07, "RPBE": 0.11}, {"member": "ZrSi₂(021)", "note": "The saddle's mode hardly changes the reacting Si–Br distance, so it's mainly another motion, such as a turn, a slide or an approach to the slab. SiBr3CH3* is taken as it lands from the gas, with no full bond from its Si to the slab. A form with one may be much lower, and may be the one in which it lands on another face.", "rev-vdW-DF2": 0.17, "r²SCAN+rVV10": 0.21, "optB88-vdW": 0.21, "RPBE": 0.51}, {"member": "hexagonal MoSi₂(10-11)", "note": "SiBr3CH3* is taken as it lands from the gas, with no full bond from its Si to the slab. A form with one may be much lower, and may be the one in which it lands on another face. Br* moves an atom of the slab by 0.8 Å, so it doesn't simply lie on the face as that was cut. The top moves an atom of the slab by 0.79 Å, so it doesn't simply lie on the face as that was cut.", "rev-vdW-DF2": 0.73, "r²SCAN+rVV10": 0.83, "optB88-vdW": 0.76, "RPBE": 1.1}, {"member": "tetragonal MoSi₂(110)", "note": "Further bonds part past its top.", "rev-vdW-DF2": 0.36, "r²SCAN+rVV10": 0.36, "optB88-vdW": 0.41, "RPBE": 0.4}, {"member": "tetragonal MoSi₂(112)", "note": "SiBr3CH3* is taken as it lands from the gas, with no full bond from its Si to the slab. A form with one may be much lower, and may be the one in which it lands on another face.", "rev-vdW-DF2": 0.57, "r²SCAN+rVV10": 0.71, "optB88-vdW": 0.57, "RPBE": 0.86}, {"member": "tetragonal WSi₂(112)", "note": "SiBr3CH3* is taken as it lands from the gas, with no full bond from its Si to the slab. A form with one may be much lower, and may be the one in which it lands on another face.", "rev-vdW-DF2": 0.49, "r²SCAN+rVV10": 0.62, "optB88-vdW": 0.5, "RPBE": 0.73}], "agreement": {"margin": 0.05, "all methods but RPBE": {"on_each_member's_sign": {"agree": 15, "disagree": 0, "too_close_to_tell": 1}, "on_each_pair's_order": {"agree": 96, "disagree": 0, "too_close_to_tell": 24}}, "all methods": {"on_each_member's_sign": {"agree": 15, "disagree": 0, "too_close_to_tell": 1}, "on_each_pair's_order": {"agree": 89, "disagree": 5, "too_close_to_tell": 26}}, "r²SCAN+rVV10 against rev-vdW-DF2": {"on_each_member's_sign": {"agree": 15, "disagree": 0, "too_close_to_tell": 1}, "on_each_pair's_order": {"agree": 100, "disagree": 0, "too_close_to_tell": 20}, "mean_difference": 0.0731, "mean_absolute_difference_as_percent_of_the_mean_size": 24.6, "mean_absolute_difference_in_changes_between_members_as_percent_of_their_mean_size": 28.8}, "optB88-vdW against rev-vdW-DF2": {"on_each_member's_sign": {"agree": 15, "disagree": 0, "too_close_to_tell": 1}, "on_each_pair's_order": {"agree": 100, "disagree": 0, "too_close_to_tell": 20}, "mean_difference": 0.0231, "mean_absolute_difference_as_percent_of_the_mean_size": 9.1, "mean_absolute_difference_in_changes_between_members_as_percent_of_their_mean_size": 14.1}, "RPBE against rev-vdW-DF2": {"on_each_member's_sign": {"agree": 15, "disagree": 0, "too_close_to_tell": 1}, "on_each_pair's_order": {"agree": 95, "disagree": 4, "too_close_to_tell": 21}, "mean_difference": 0.201, "mean_absolute_difference_as_percent_of_the_mean_size": 62.2, "mean_absolute_difference_in_changes_between_members_as_percent_of_their_mean_size": 76.0}}}]}